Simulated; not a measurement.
{"formula": "MgRuGe", "space_group": "Pnma", "property": "electric field gradients and quadrupole couplings", "method": {"name": "r²SCAN", "program": "dft", "known_error": "In our tests on 74 crystals, 83 quadrupole couplings of various elements lay typically 10% from the measured ones, and within 25% four times in five, though small ones can be far off."}, "notes": ["The gradients are for atoms at rest. Vzz is the tensor's principal value of largest size. A coupling is the size of eQVzz/h, for the isotope's tabulated quadrupole moment Q (Stone, IAEA, INDC(NDS)-0833, 2021)."], "caution": "Some of these results are doubtful; see the notes after them.", "structure": {"cell": {"a": 6.759, "b": 4.044, "c": 7.142}, "sites": [["Mg", "4c", 0.0117, 0.25, 0.1664], ["Ru", "4c", 0.1525, 0.25, 0.5483], ["Ge", "4c", 0.2936, 0.25, 0.8665]], "relaxed_in": "r²SCAN", "starting_structure": "a calculated one from the Alexandria database"}, "values": {"sites": {"Mg": {"Vzz_1e21_V_per_m2": -0.89, "asymmetry": 0.37, "Vzz_axis": "towards a neighbouring Ru", "isotope": "25Mg", "quadrupole_coupling_size_MHz": 4.28, "highest_NQR_line_MHz": 1.25}, "Ru": {"Vzz_1e21_V_per_m2": -7.73, "asymmetry": 0.25, "isotope": "101Ru", "quadrupole_coupling_size_MHz": 86.0, "highest_NQR_line_MHz": 25.5}, "Ge": {"Vzz_1e21_V_per_m2": 8.45, "asymmetry": 0.16, "isotope": "73Ge", "quadrupole_coupling_size_MHz": 40.0, "highest_NQR_line_MHz": 6.66}}}, "ground_state": {"method": "r²SCAN", "program": "dft", "energy_above_hull_meV_per_atom": 38, "magnetic_order": "none"}, "notes_on_the_results": {"notes": ["At Ru and Ge, a coarser mesh of k-points may change the gradient by up to a quarter, or by 0.04 × 10²¹ V/m² where it is small.", "The remaining notes are on the crystal's structure and ground state.", "The crystal lies 38 meV per atom above another structure of this formula, one from OQMD in space group P4/nmm."]}, "run_times": {"this_property": ["r²SCAN single point with electric field gradients (12 atoms, 980 k-points): 17 s on 16 vCPUs (Intel Xeon).", "r²SCAN single point with electric field gradients (12 atoms, 450 k-points): 33 s on 4 vCPUs (Intel Xeon).", "Together these used 6.7 vCPU-minutes."]}}